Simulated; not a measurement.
{"material": "amorphous NbYO₄ on GaN", "family": "amorphous insulators on GaN and silicon carbide", "design": {"channel": "GaN", "host": "Y", "guest": "Nb", "share": 0.5, "nitrogen": 0}, "what": "one cell of amorphous NbYO₄", "formula": "Nb16Y16O64", "method": "Quenched from the melt with the learned potential PET-MAD, which also gave the vibrations, and relaxed with its cell in r²SCAN (our DFT code). The gap with vibrations is from one snapshot, so its difference from the gap at rest is noisy. A gap is at Γ. It passes over one filled level for every 20 anions, and up to as many empty ones that are spread over fewer than ten atoms. The number of empty levels that are passed over is 1 in r²SCAN, 1 in HSE06, and in dielectric-dependent PBE0 1 at rest and 3 in the snapshot. So those four gaps may not all end on the same level. With 1 empty level passed over in each, and the same filled ones, the gaps would be 3.87, 4.95, 5.73 and 5.14 eV. Our DFT code is version 0.2.0, and VASP is version 6.6.1, in our patched build r10. PET-MAD gives forces in two ways, as the gradient of its energy and by a quicker direct prediction, which needn't agree with it. This cell was quenched with the gradient, and the glasses in the method's own check against measurements with the direct forces. The optical permittivity is from r²SCAN in VASP.", "check_against_measurements": {"summary": "Barriers for holes were compared with 18 photoemission values from three groups, mostly of simple oxides on GaN. A change of insulator within one group's values was 0.63 eV off, against 1.03 eV for predicting no change, but among the metal oxides alone it was hardly better than predicting no change. Barriers for electrons failed the same check (1.6 eV off, no better than no change), and oxynitrides, the interface's own dipole and the other properties are unchecked.", "properties": {"barrier for holes": {"bar": "missed, with an error in a change of 0.63 eV, where 0.5 was allowed and predicting no change gives 1.03", "least_change_taken_as_resolved": "0.65 eV"}}, "failed": {"barrier for electrons": "an error in a change of 1.63 eV, against a bar of 0.50 and 1.60 for predicting no change"}}, "known_limit": "Against 12 measured cases on GaN and SiC, ten of this method's conduction edges were within about 0.8 eV, as often high as low. MgO's was about 3 eV too low, and that of an oxide of Al and Ti 1.5 eV too high. So a change in the barrier for electrons between insulators was no better than predicting none.", "caveats": ["By our own rule, a cell is partly crystallised if its cations' strongest Bragg peak is over half a perfect crystal's. Glassy ones have 0.15 to 0.4 of it, and some lie between.", "The hybrid's gaps of these glasses can miss those of real films by about 2 eV either way. Silica's is 9.9 eV against a measured 8.9 (Afanas'ev and Stesmans, 2000), and MgO's barriers on GaN are 2.3 eV for holes and 0.1 for electrons, against a measured 1.2 and 2.8 (Supardan and colleagues, 2019)."], "quench_ps": 14.1, "partly_crystallised": false, "density_g_cm3": 4.605, "optical_permittivity_zz": 3.987, "gap_ev": {"r2scan": 3.872, "hse06": 4.948, "dielectric_dependent_pbe0": 5.725, "dielectric_dependent_pbe0_with_vibrations": 5.57}, "cations": {"Nb": {"anions_around": 5.312, "median_bond_angstrom": 1.931}, "Y": {"anions_around": 6.938, "median_bond_angstrom": 2.33}}, "largest_force_left_ev_angstrom": 0.054, "structure_from_learned_potential": {"lattice_angstrom": [[11.239, 0.0, 0.0], [0.0, 11.239, 0.0], [0.0, 0.0, 11.239]], "sites_fractional": [["Y", 0.4261, 0.1268, 0.7594], ["Nb", 0.8807, 0.1396, 0.7206], ["O", 0.0819, 0.9892, 0.4555], ["Nb", 0.6035, 0.3757, 0.8056], ["O", 0.0032, 0.5301, 0.1825], ["O", 0.421, 0.8266, 0.0224], ["O", 0.9584, 0.4553, 0.4858], ["Nb", 0.9302, 0.3846, 0.1646], ["O", 0.3016, 0.6894, 0.8468], ["Y", 0.3243, 0.3874, 0.9574], ["O", 0.8312, 0.157, 0.402], ["O", 0.2474, 0.7377, 0.1578], ["Nb", 0.2891, 0.8285, 0.7346], ["O", 0.6298, 0.8019, 0.7589], ["O", 0.9834, 0.7609, 0.9994], ["O", 0.6386, 0.667, 0.1369], ["O", 0.3276, 0.4226, 0.3154], ["O", 0.3863, 0.9334, 0.8063], ["O", 0.1507, 0.6585, 0.6477], ["O", 0.4806, 0.2488, 0.4009], ["Nb", 0.4686, 0.4167, 0.4039], ["O", 0.2076, 0.3332, 0.1162], ["Y", 0.5928, 0.8709, 0.9384], ["O", 0.8363, 0.9757, 0.9575], ["Y", 0.0826, 0.6111, 0.8466], ["O", 0.1779, 0.1948, 0.4019], ["Y", 0.1991, 0.5295, 0.2069], ["O", 0.3368, 0.015, 0.3735], ["O", 0.2704, 0.1588, 0.6303], ["O", 0.674, 0.3803, 0.9609], ["Nb", 0.0921, 0.5544, 0.5161], ["Y", 0.1098, 0.1847, 0.0113], ["Y", 0.3147, 0.2236, 0.2501], ["Y", 0.5899, 0.474, 0.1214], ["O", 0.0891, 0.9912, 0.9783], ["O", 0.7326, 0.504, 0.766], ["O", 0.224, 0.4539, 0.8052], ["Y", 0.3381, 0.5502, 0.6788], ["O", 0.732, 0.7178, 0.934], ["O", 0.5082, 0.027, 0.6002], ["O", 0.6665, 0.9156, 0.1298], ["Nb", 0.7531, 0.6779, 0.7718], ["Nb", 0.8128, 0.7536, 0.4579], ["Y", 0.62, 0.1647, 0.5206], ["O", 0.4821, 0.2678, 0.8997], ["O", 0.7851, 0.4537, 0.1618], ["O", 0.5565, 0.2639, 0.6834], ["Nb", 0.8883, 0.3941, 0.8585], ["O", 0.7495, 0.0867, 0.6469], ["O", 0.1787, 0.084, 0.1834], ["O", 0.8024, 0.7235, 0.2873], ["O", 0.8874, 0.9619, 0.2255], ["O", 0.4672, 0.8113, 0.2643], ["Y", 0.3214, 0.9244, 0.193], ["Y", 0.0294, 0.8518, 0.6052], ["O", 0.6821, 0.16, 0.1298], ["O", 0.9779, 0.3502, 0.0065], ["O", 0.9269, 0.1667, 0.124], ["O", 0.4139, 0.553, 0.0672], ["O", 0.4802, 0.4847, 0.8116], ["O", 0.1627, 0.6036, 0.3818], ["Nb", 0.8116, 0.0432, 0.1109], ["Y", 0.8458, 0.6543, 0.0959], ["Y", 0.0144, 0.0998, 0.3053], ["Y", 0.1473, 0.2983, 0.7141], ["O", 0.1185, 0.8234, 0.8034], ["O", 0.9643, 0.2242, 0.5992], ["O", 0.7798, 0.2738, 0.7881], ["O", 0.5649, 0.0615, 0.9192], ["O", 0.649, 0.837, 0.4112], ["O", 0.2209, 0.9191, 0.6115], ["O", 0.9933, 0.4481, 0.7466], ["O", 0.1989, 0.4368, 0.5705], ["O", 0.9583, 0.99, 0.7458], ["O", 0.7194, 0.6905, 0.5855], ["Nb", 0.6257, 0.7968, 0.2433], ["Nb", 0.9915, 0.8939, 0.9029], ["Nb", 0.327, 0.6855, 0.0206], ["O", 0.467, 0.3139, 0.1222], ["O", 0.4627, 0.4907, 0.5476], ["O", 0.4256, 0.0837, 0.1303], ["O", 0.3941, 0.7435, 0.6336], ["O", 0.966, 0.6934, 0.5013], ["O", 0.5811, 0.4877, 0.3127], ["O", 0.2477, 0.2206, 0.8755], ["Nb", 0.5367, 0.1731, 0.0462], ["Nb", 0.2316, 0.0646, 0.4903], ["O", 0.8583, 0.896, 0.513], ["Nb", 0.8746, 0.303, 0.4681], ["O", 0.7253, 0.3414, 0.5071], ["Y", 0.5563, 0.8434, 0.584], ["O", 0.9701, 0.3081, 0.3078], ["O", 0.9952, 0.2265, 0.8334], ["O", 0.9061, 0.7367, 0.7551], ["O", 0.1894, 0.5706, 0.0092], ["O", 0.8988, 0.5458, 0.9333]]}, "structure_after_r2scan": {"lattice_angstrom": [[11.209, 0.198, 0.168], [0.198, 11.124, 0.176], [0.168, 0.176, 11.382]], "sites_fractional": [["Y", 0.4245, 0.1268, 0.7533], ["Nb", 0.8838, 0.1399, 0.7288], ["O", 0.0795, 0.9875, 0.4563], ["Nb", 0.6002, 0.3642, 0.8096], ["O", 0.9954, 0.5277, 0.1783], ["O", 0.4102, 0.8311, 0.0202], ["O", 0.9762, 0.4496, 0.4856], ["Nb", 0.9288, 0.3791, 0.1556], ["O", 0.3057, 0.6892, 0.8437], ["Y", 0.3139, 0.3901, 0.9584], ["O", 0.8304, 0.1574, 0.4197], ["O", 0.2436, 0.7339, 0.1565], ["Nb", 0.2921, 0.8319, 0.7324], ["O", 0.6296, 0.7941, 0.7714], ["O", 0.986, 0.7626, 0.9999], ["O", 0.6363, 0.6629, 0.1472], ["O", 0.319, 0.4167, 0.3083], ["O", 0.3862, 0.9353, 0.8016], ["O", 0.1544, 0.6613, 0.6429], ["O", 0.4824, 0.2445, 0.4133], ["Nb", 0.4562, 0.4102, 0.4009], ["O", 0.194, 0.3308, 0.1161], ["Y", 0.588, 0.8709, 0.9449], ["O", 0.8545, 0.9972, 0.9582], ["Y", 0.085, 0.6136, 0.8426], ["O", 0.1643, 0.1992, 0.4009], ["Y", 0.1885, 0.5317, 0.2059], ["O", 0.3309, 0.0231, 0.3686], ["O", 0.2705, 0.1586, 0.6246], ["O", 0.6448, 0.3431, 0.9727], ["Nb", 0.1006, 0.5553, 0.5159], ["Y", 0.108, 0.1817, 0.01], ["Y", 0.3064, 0.2194, 0.246], ["Y", 0.5846, 0.4674, 0.1208], ["O", 0.1118, 0.9842, 0.9769], ["O", 0.7329, 0.4994, 0.7891], ["O", 0.2225, 0.458, 0.8028], ["Y", 0.3439, 0.5521, 0.6759], ["O", 0.738, 0.7285, 0.9441], ["O", 0.5214, 0.0291, 0.6023], ["O", 0.6805, 0.9087, 0.1273], ["Nb", 0.7631, 0.6751, 0.7873], ["Nb", 0.8133, 0.7489, 0.461], ["Y", 0.6347, 0.1675, 0.5232], ["O", 0.4656, 0.2645, 0.8918], ["O", 0.7835, 0.452, 0.1378], ["O", 0.5605, 0.2633, 0.6859], ["Nb", 0.8921, 0.399, 0.8506], ["O", 0.7548, 0.0891, 0.6603], ["O", 0.1708, 0.0829, 0.1846], ["O", 0.8058, 0.7205, 0.2902], ["O", 0.8865, 0.9678, 0.2274], ["O", 0.4693, 0.8232, 0.2595], ["Y", 0.3141, 0.9244, 0.1878], ["Y", 0.027, 0.8492, 0.6052], ["O", 0.6724, 0.1545, 0.1347], ["O", 0.9839, 0.3616, 0.9965], ["O", 0.9206, 0.1789, 0.1244], ["O", 0.4198, 0.5553, 0.0519], ["O", 0.4858, 0.4865, 0.8033], ["O", 0.1687, 0.6072, 0.3804], ["Nb", 0.8094, 0.0484, 0.1119], ["Y", 0.8457, 0.6561, 0.0984], ["Y", 0.0068, 0.0981, 0.3086], ["Y", 0.1499, 0.2998, 0.7135], ["O", 0.1216, 0.8199, 0.8024], ["O", 0.9685, 0.2218, 0.6044], ["O", 0.7811, 0.2796, 0.7923], ["O", 0.5714, 0.0638, 0.9191], ["O", 0.6424, 0.8192, 0.4161], ["O", 0.2169, 0.9234, 0.6128], ["O", 0.9952, 0.4528, 0.7366], ["O", 0.2125, 0.4374, 0.5711], ["O", 0.9674, 0.9884, 0.748], ["O", 0.7309, 0.6877, 0.5999], ["Nb", 0.6284, 0.7945, 0.2467], ["Nb", 0.004, 0.8997, 0.9073], ["Nb", 0.3233, 0.6871, 0.0157], ["O", 0.4504, 0.3144, 0.1171], ["O", 0.4602, 0.493, 0.5359], ["O", 0.4204, 0.0848, 0.1218], ["O", 0.4, 0.7469, 0.6324], ["O", 0.9693, 0.6911, 0.502], ["O", 0.5768, 0.4663, 0.307], ["O", 0.2417, 0.2227, 0.8732], ["Nb", 0.534, 0.1794, 0.0389], ["Nb", 0.2258, 0.0676, 0.4885], ["O", 0.8501, 0.8936, 0.5108], ["Nb", 0.882, 0.3064, 0.4726], ["O", 0.7346, 0.3521, 0.5166], ["Y", 0.5667, 0.8417, 0.5956], ["O", 0.9563, 0.309, 0.3062], ["O", 0.9943, 0.2289, 0.8347], ["O", 0.9114, 0.7369, 0.7543], ["O", 0.19, 0.5713, 0.0082], ["O", 0.8958, 0.557, 0.9187]]}, "run_times": ["r²SCAN and HSE06 on the channel's crystal in our DFT code (4 atoms): 11 s on 16 vCPUs (Intel Xeon).", "melt and quench of the insulator on the channel with PET-MAD, 10 runs (279 atoms): 805 to 2,415 s each on 16 vCPUs (AMD EPYC, Intel Xeon).", "r²SCAN relaxation of the stack in our DFT code, 10 runs (369 atoms): 397 to 847 s each on 16 vCPUs (AMD EPYC, Intel Xeon).", "melt, quench and vibrations of the glass with PET-MAD, on its energy's gradient, 6 runs (96 atoms): 2,580 to 2,830 s each on 4 vCPUs (AMD EPYC).", "r²SCAN relaxation of the glass in our DFT code, 6 runs (96 atoms): 175 to 1,044 s each on 16 vCPUs (AMD EPYC, Intel Xeon).", "levels of the glass in our DFT code, once with HSE06 and twice with dielectric-dependent PBE0, 6 runs (96 atoms): 197 to 313 s each on 16 vCPUs (AMD EPYC)."]}